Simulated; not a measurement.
{"series": "Sb adatoms at steps of Ir", "what_changes": "the step", "about": "These values are gathered from the members' own records, and the series may have further members that aren't given here. A pair of members is compared in the methods that have both. The methods disagree on it if two put it in opposite orders, each by more than any stated margin, and it's otherwise too close to tell if one is within that margin. Signs are counted likewise. A percentage is null where the mean size is within the margin. Agreement between methods doesn't show that they're right.", "quantities": [{"quantity": "barrier for hopping along the step's foot, in eV", "methods_and_checks": ["Plane-wave PAW in the DFT code. Sites and paths were searched on a learned potential that was corrected to each member's first method, and were converged in every semilocal one, while any hybrid's values are single points. The steps lie only four to six rows apart, and wider terraces weren't tried. That, the slab's thinness and its k-mesh can each move a small value by a large part of itself. A barrier for hopping is the highest saddle on the lowest route that was found from the adatom's lowest site to a copy of it, less that site's energy. Against 5 measured barriers along steps, r²SCAN+rVV10's median error is 35% (0.27 eV), and against 10 measured Ehrlich–Schwoebel barriers it is 0.15 eV (120% of their mean size), with 0.68 eV the worst. PBEsol's are 39% and 136%, and RPBE's 30% and 98%. Always guessing the median measured value would err by 18% and 0.05 eV (44%), so both miss our marks. It was noticed afterwards that one measured descent probably counts from a trap at the step's brink. Counted so, r²SCAN+rVV10's median error falls to 0.10 eV (85%), which still misses. Real steps have kinks, at which descent can be easier."], "members": [{"member": "a B step (with a triangular microfacet) of Ir(111)", "note": "Its own record lists a doubt.", "r²SCAN+rVV10": 0.69, "PBEsol": 0.689, "RPBE": 0.586}, {"member": "a close-packed step of Ir(100)", "r²SCAN+rVV10": 0.669, "PBEsol": 0.636, "RPBE": 0.589}, {"member": "an A step (with a square microfacet) of Ir(111)", "r²SCAN+rVV10": 0.745, "PBEsol": 0.728, "RPBE": 0.679}], "agreement": {"margin": 0.02, "all methods": {"on_each_member's_sign": {"agree": 3, "disagree": 0}, "on_each_pair's_order": {"agree": 2, "disagree": 0, "too_close_to_tell": 1}}, "PBEsol against r²SCAN+rVV10": {"on_each_member's_sign": {"agree": 3, "disagree": 0}, "on_each_pair's_order": {"agree": 3, "disagree": 0}, "mean_difference": -0.017, "mean_absolute_difference_as_percent_of_the_mean_size": 2.4, "mean_absolute_difference_in_changes_between_members_as_percent_of_their_mean_size": 42.1}, "RPBE against r²SCAN+rVV10": {"on_each_member's_sign": {"agree": 3, "disagree": 0}, "on_each_pair's_order": {"agree": 2, "disagree": 0, "too_close_to_tell": 1}, "mean_difference": -0.0833, "mean_absolute_difference_as_percent_of_the_mean_size": 11.9, "mean_absolute_difference_in_changes_between_members_as_percent_of_their_mean_size": 50.0}}}, {"quantity": "Ehrlich–Schwoebel barrier, by a hop, in eV", "methods_and_checks": ["Plane-wave PAW in the DFT code. Sites and paths were searched on a learned potential that was corrected to each member's first method, and were converged in every semilocal one, while any hybrid's values are single points. The steps lie only four to six rows apart, and wider terraces weren't tried. That, the slab's thinness and its k-mesh can each move a small value by a large part of itself. An Ehrlich–Schwoebel barrier is the descent's saddle less that of the terrace's hop. Against 5 measured barriers along steps, r²SCAN+rVV10's median error is 35% (0.27 eV), and against 10 measured Ehrlich–Schwoebel barriers it is 0.15 eV (120% of their mean size), with 0.68 eV the worst. PBEsol's are 39% and 136%, and RPBE's 30% and 98%. Always guessing the median measured value would err by 18% and 0.05 eV (44%), so both miss our marks. It was noticed afterwards that one measured descent probably counts from a trap at the step's brink. Counted so, r²SCAN+rVV10's median error falls to 0.10 eV (85%), which still misses. Real steps have kinks, at which descent can be easier."], "members": [{"member": "a B step (with a triangular microfacet) of Ir(111)", "note": "Its own record lists a doubt.", "r²SCAN+rVV10": 0.108, "PBEsol": 0.115, "RPBE": 0.072}, {"member": "a close-packed step of Ir(100)", "r²SCAN+rVV10": 0.256, "PBEsol": 0.234, "RPBE": 0.169}, {"member": "an A step (with a square microfacet) of Ir(111)", "r²SCAN+rVV10": -0.13, "PBEsol": -0.136, "RPBE": -0.183}], "agreement": {"margin": 0.02, "all methods": {"on_each_member's_sign": {"agree": 3, "disagree": 0}, "on_each_pair's_order": {"agree": 3, "disagree": 0}}, "PBEsol against r²SCAN+rVV10": {"on_each_member's_sign": {"agree": 3, "disagree": 0}, "on_each_pair's_order": {"agree": 3, "disagree": 0}, "mean_difference": -0.007, "mean_absolute_difference_as_percent_of_the_mean_size": 7.1, "mean_absolute_difference_in_changes_between_members_as_percent_of_their_mean_size": 7.5}, "RPBE against r²SCAN+rVV10": {"on_each_member's_sign": {"agree": 3, "disagree": 0}, "on_each_pair's_order": {"agree": 3, "disagree": 0}, "mean_difference": -0.0587, "mean_absolute_difference_as_percent_of_the_mean_size": 35.6, "mean_absolute_difference_in_changes_between_members_as_percent_of_their_mean_size": 13.2}}}, {"quantity": "energy at the step's foot, from the terrace, in eV", "methods_and_checks": ["Plane-wave PAW in the DFT code. Sites and paths were searched on a learned potential that was corrected to each member's first method, and were converged in every semilocal one, while any hybrid's values are single points. The steps lie only four to six rows apart, and wider terraces weren't tried. That, the slab's thinness and its k-mesh can each move a small value by a large part of itself. It is negative where the step's foot binds the adatom more strongly than the terrace does. It wasn't checked against measurements."], "members": [{"member": "a B step (with a triangular microfacet) of Ir(111)", "note": "Its own record lists a doubt.", "r²SCAN+rVV10": -0.643, "PBEsol": -0.697, "RPBE": -0.465}, {"member": "a close-packed step of Ir(100)", "r²SCAN+rVV10": 0.114, "PBEsol": 0.076, "RPBE": 0.169}, {"member": "an A step (with a square microfacet) of Ir(111)", "r²SCAN+rVV10": -1.064, "PBEsol": -1.098, "RPBE": -0.875}], "agreement": {"margin": 0.02, "all methods": {"on_each_member's_sign": {"agree": 3, "disagree": 0}, "on_each_pair's_order": {"agree": 3, "disagree": 0}}, "PBEsol against r²SCAN+rVV10": {"on_each_member's_sign": {"agree": 3, "disagree": 0}, "on_each_pair's_order": {"agree": 3, "disagree": 0}, "mean_difference": -0.042, "mean_absolute_difference_as_percent_of_the_mean_size": 6.9, "mean_absolute_difference_in_changes_between_members_as_percent_of_their_mean_size": 1.7}, "RPBE against r²SCAN+rVV10": {"on_each_member's_sign": {"agree": 3, "disagree": 0}, "on_each_pair's_order": {"agree": 3, "disagree": 0}, "mean_difference": 0.141, "mean_absolute_difference_as_percent_of_the_mean_size": 23.2, "mean_absolute_difference_in_changes_between_members_as_percent_of_their_mean_size": 11.4}}}, {"quantity": "adsorption energy at the step's foot, in eV", "methods_and_checks": ["Plane-wave PAW in the DFT code. Sites and paths were searched on a learned potential that was corrected to each member's first method, and were converged in every semilocal one, while any hybrid's values are single points. The steps lie only four to six rows apart, and wider terraces weren't tried. That, the slab's thinness and its k-mesh can each move a small value by a large part of itself. An adsorption energy is from the clean slab and the free atom, and is negative where the atom binds. Against 26 measured adsorption energies of metal atoms, nearly all on metals, r²SCAN+rVV10's median error is 26% (0.53 eV; always guessing the measured median gives 15%), and it binds too strongly in 21. That misses our mark of 10%."], "members": [{"member": "a B step (with a triangular microfacet) of Ir(111)", "note": "Its own record lists a doubt.", "r²SCAN+rVV10": -5.476, "PBEsol": -5.693, "RPBE": -4.489}, {"member": "a close-packed step of Ir(100)", "r²SCAN+rVV10": -5.831, "PBEsol": -5.989, "RPBE": -4.812}, {"member": "an A step (with a square microfacet) of Ir(111)", "r²SCAN+rVV10": -5.9, "PBEsol": -6.07, "RPBE": -4.879}], "agreement": {"margin": 0.02, "all methods": {"on_each_member's_sign": {"agree": 3, "disagree": 0}, "on_each_pair's_order": {"agree": 3, "disagree": 0}}, "PBEsol against r²SCAN+rVV10": {"on_each_member's_sign": {"agree": 3, "disagree": 0}, "on_each_pair's_order": {"agree": 3, "disagree": 0}, "mean_difference": -0.182, "mean_absolute_difference_as_percent_of_the_mean_size": 3.2, "mean_absolute_difference_in_changes_between_members_as_percent_of_their_mean_size": 13.9}, "RPBE against r²SCAN+rVV10": {"on_each_member's_sign": {"agree": 3, "disagree": 0}, "on_each_pair's_order": {"agree": 3, "disagree": 0}, "mean_difference": 1.01, "mean_absolute_difference_as_percent_of_the_mean_size": 17.6, "mean_absolute_difference_in_changes_between_members_as_percent_of_their_mean_size": 8.0}}}]}